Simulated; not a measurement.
{"material": "amorphous Hf₅₇Zr₂₃Ta₁₅Si₅ oxide", "nominal_atomic_percent": {"Hf": 18.54, "O": 67.48, "Si": 1.63, "Ta": 4.88, "Zr": 7.48}, "how_its_cells_were_made": "The learned potential PET-MAD-S 1.6 cooled 6 melts of about 100 atoms (starting temperature 4000 to 4400 K) at 88 to 96 K/ps, with its pressure corrected to DFT's, to 45% of their starting temperature, and then to 300 K in a few ps. VASP, in r²SCAN+rVV10 without spin, then relaxed each glass's atoms and volume at 0 K. Springs kept the hot anions from pairing. So fast a quench leaves more disorder than a real glass has, and the composition may really crystallise or unmix.", "cell": "Number 2 of 6. One cell's values scatter about the glass's.", "atoms_in_the_cell": {"Hf": 18, "O": 67, "Si": 1, "Ta": 6, "Zr": 7}, "structure": {"method": "A learned potential's quench, last relaxed in r²SCAN+rVV10 by our DFT code.", "cubic_cell_side_angstrom": 10.618, "positions_angstrom": {"Hf": [[5.72, 9.74, 0.45], [7.86, 5.78, 6.21], [4.65, 5.68, 0.34], [0.55, 5.28, 10.37], [8.87, 3.34, 8.91], [5.19, 9.84, 4.23], [5.47, 7.43, 8.51], [0.73, 9.62, 7.73], [1.37, 2.34, 8.35], [9.89, 4.14, 2.9], [6.03, 2.46, 5.34], [7.06, 7.7, 3.25], [2.88, 8.14, 4.94], [7.81, 1.5, 2.64], [2.24, 6.16, 7.68], [6.96, 0.83, 8.54], [2.73, 8.14, 10.43], [7.94, 6.34, 0.36]], "O": [[9.0, 4.58, 7.3], [6.31, 4.18, 6.53], [0.83, 4.36, 1.51], [5.29, 9.43, 8.43], [6.9, 2.94, 8.81], [6.84, 5.95, 4.4], [5.44, 1.52, 7.2], [0.99, 8.19, 3.92], [1.47, 8.97, 1.25], [1.63, 3.1, 6.37], [5.34, 0.96, 9.84], [7.64, 7.52, 9.09], [3.88, 1.32, 2.14], [6.7, 3.14, 1.45], [2.35, 3.31, 3.67], [6.3, 0.9, 4.07], [8.91, 0.29, 3.8], [5.87, 9.13, 2.42], [0.07, 3.0, 9.96], [9.15, 7.67, 3.67], [5.08, 4.0, 4.35], [10.16, 6.86, 0.75], [0.8, 5.52, 6.21], [7.59, 3.11, 3.9], [3.65, 9.93, 0.54], [8.03, 8.06, 1.43], [0.64, 0.59, 9.21], [3.73, 7.21, 6.69], [10.11, 10.06, 6.18], [6.49, 0.73, 1.4], [1.36, 1.19, 1.07], [3.08, 6.15, 4.33], [0.57, 5.68, 3.52], [10.11, 2.48, 7.44], [6.25, 6.76, 6.83], [3.75, 6.47, 9.14], [9.17, 5.04, 9.95], [1.28, 7.92, 6.43], [3.34, 2.04, 8.47], [1.29, 6.97, 9.31], [2.57, 9.27, 8.66], [3.96, 9.73, 5.89], [4.92, 7.86, 0.02], [7.12, 9.12, 4.85], [7.77, 1.42, 6.32], [8.38, 5.15, 2.08], [6.28, 5.7, 9.76], [9.65, 10.26, 1.15], [1.6, 0.58, 3.72], [9.16, 7.28, 6.27], [9.44, 2.36, 1.71], [7.44, 9.87, 9.92], [1.86, 0.59, 6.89], [4.44, 3.78, 10.09], [9.88, 8.95, 8.91], [1.55, 4.47, 8.7], [7.8, 9.78, 7.5], [3.99, 1.68, 5.16], [6.17, 6.28, 1.74], [10.46, 2.83, 4.48], [5.02, 7.73, 4.44], [8.7, 1.38, 9.58], [2.71, 6.31, 0.98], [3.36, 9.4, 3.35], [3.83, 4.72, 7.08], [9.31, 5.07, 4.85], [4.36, 4.37, 1.92]], "Si": [[8.3, 8.96, 8.84]], "Ta": [[2.19, 1.93, 4.87], [10.26, 1.17, 0.26], [10.55, 6.96, 4.99], [2.5, 10.62, 2.03], [10.43, 3.84, 6.06], [8.42, 10.43, 5.55]], "Zr": [[6.37, 4.52, 2.86], [3.81, 0.1, 7.67], [2.44, 5.06, 2.73], [4.93, 3.42, 8.18], [10.15, 8.41, 1.97], [4.86, 5.79, 5.55], [5.04, 2.27, 0.81]]}}, "density": {"method": "The volume that VASP's r²SCAN+rVV10 gave after the learned potential's quench.", "known_error": "It was 4% from the measured density (root mean square) in 45 oxide glasses and dense films.", "g_per_cm3": 8.37}, "thermal_conductivity": {"method": "Calculated by the harmonic theory of Allen and Feldman, in r²SCAN+rVV10 without spin, by our plane-wave PAW DFT code. That relaxed the cell's atoms again at its volume, to 0.003 eV/Å, and found its force constants by perturbation theory, at 500 eV and Γ. They were interpolated to 4×4×4 wavevectors, with the long-ranged forces of the Born charges. A mode's diffusivity sums its couplings to the others by the heat flux, and we gave that sum's delta function a Gaussian's standard deviation of 1.2 meV, which is four spacings of the lower half of the modes. The modes have Bose–Einstein statistics, and the structure is frozen at every temperature. Anharmonicity, the long free paths of sound waves, any electrons' heat and a film's interfaces are left out.", "known_error": "It usually reads low, and it failed its check on films. For about 55 bulk oxide glasses at room temperature, it gave a median 0.8 of the measured value, and 0.65 to 1.1 for eight in ten. About a quarter of those were measured as diffusivities, which we multiplied by our own heat capacities. For 19 oxide and nitride films the median was 0.8 too, but that range was 0.5 to 1.6, and it predicted the changes between one laboratory's films no better than assuming none. In–Zn and In–Ga–Zn oxides read 0.45 to 0.75, and no oxide of Hf or Zr could be checked. Other temperatures are nearly unchecked, and the cold values can be much lower still, as Si₃N₄'s was at 100 K.", "cautions": ["Some of these results are doubtful; see the notes after them."], "at_300_k_w_per_m_k": 0.881, "along_x_y_and_z_at_300_k_w_per_m_k": [0.859, 0.89, 0.895], "by_temperature_w_per_m_k": {"100 K": 0.422, "150 K": 0.591, "200 K": 0.72, "250 K": 0.814, "300 K": 0.881, "400 K": 0.965, "500 K": 1.01, "600 K": 1.04}, "notes_on_the_results": {"cautions": ["In this cell, some interpolated modes away from Γ are imaginary, and are left out."]}}, "dielectric_response": {"method": "Perturbation theory in r²SCAN+rVV10 by our DFT code, on a shifted 2×2×2 mesh, with the ions' part from the harmonic modes at Γ. One soft mode can dominate that part in a cell.", "known_error": "These weren't themselves checked against measurements. In 356 oxide cells both constants were a median 2% above those of a method in VASP, whose static constant erred by about 25% against measured oxides. That one was 1.6 to 1.8 times too high for five of nine films with much La or Zr, and only 0.4 to 0.6 of the four highest measured constants, those of Nb₂O₅, SrTa₂O₆, LaLuO₃ and a bismuth borate.", "electronic_dielectric_constant": 4.53, "static_dielectric_constant": 22.6, "mean_born_charges_e": {"Hf": 5.09, "O": -2.5, "Si": 3.63, "Ta": 5.99, "Zr": 5.16}}, "run_times": ["r²SCAN+rVV10 relaxation, perturbation theory with a field and Allen–Feldman sums in our DFT code (99 atoms): 670 s on 16 vCPUs (AMD EPYC)."]}